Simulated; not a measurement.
{"formula": "PbCuAsS3", "space_group": "Pmn2_1", "property": "the gap and the moments in HISS, a hybrid with two range separations", "method": {"name": "a middle-range hybrid, starting from the crystal as relaxed in r²SCAN", "program": "dft", "run_in": "HISS", "in_general": "HISS has exact exchange only at middle range (Lucero et al., 2012). Spin–orbit coupling and zero-point motion are left out. Allowing for those, in our tests it usually beat HSE06 in main-group semiconductors above 1.5 eV (tetrahedral ones mostly within 0.3), copper and silver halides, and wide-gap ionic crystals, though there it stays too narrow. Narrower gaps were too wide, and transition-metal oxides' by up to 3 eV. The DFT code gives the levels and the moments, and our own scripts find the band edges among them.", "caveats": ["Spin–orbit coupling, which is left out, may narrow this gap. In our tests on 186 insulators with lead, pooled over methods from PBE and r²SCAN to hybrids and G₀W₀, it took 0.3 eV off the gap in the median, and up to 1.4.", "The authors of HISS fitted its three parameters partly to the band gaps of a small set of solids, and this crystal may have been among them."]}, "notes": ["The DFT code calculated the crystal as relaxed in r²SCAN, with no atom moved, in HISS, which has exact exchange only at middle range, on PBE: at most 36%, where two electrons are 0.8 Å apart, and none where they meet or are far apart."], "structure": {"cell": {"a": 7.615, "b": 8.148, "c": 8.954}, "sites": [["Pb", "2a", 0, 0.0485, 0], ["Pb", "2a", 0, 0.419, 0.308], ["Cu", "4b", 0.239, 0.226, 0.7304], ["As", "2a", 0, -0.0002, 0.4667], ["As", "2a", 0, 0.5671, 0.8814], ["S", "2a", 0, 0.2472, 0.5828], ["S", "2a", 0, 0.7177, 0.1], ["S", "4b", 0.2249, 0.0467, 0.3039], ["S", "4b", 0.2279, 0.3953, 0.9373]], "relaxed_in": "r²SCAN", "starting_structure": "a measured one from the Crystallography Open Database"}, "values": {"band_gap_by_HISS_in_eV": 2.02, "excess_of_the_least_direct_gap_over_the_band_gap_by_HISS_in_eV": 0}, "notes_on_the_results": {"notes": ["Band gap (HISS): 2.02 eV, direct, at Γ. Spin–orbit coupling, which is left out, may narrow this gap. In our tests on 186 insulators with lead, pooled over methods from PBE and r²SCAN to hybrids and G₀W₀, it took 0.3 eV off the gap in the median, and up to 1.4. r²SCAN's own gap is 1.05 eV, and its least direct gap is 1.06 eV."]}, "run_times": {"this_calculation": ["HISS single point with band energies (24 atoms, 36 k-points, bands at 11 k-points): 8.6 min on 32 vCPUs (AMD EPYC)."]}}